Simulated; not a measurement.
{"formula": "Ba2YMoO6", "space_group": "P2_1/c", "property": "relaxed structure and formation energy", "method": {"name": "r²SCAN+U (U = 2.7 eV on Mo)", "program": "dft", "known_error": "On oxides and halides with a U in our tests, it missed measured formation enthalpies by 0.03 eV per atom and volumes by 1% on average. Its competing phases and elements may have used any of our builds. Put on one zero, their energies agreed within 0.13 meV per atom in nine of ten, but about one magnetic run in fifty ended in another state."}, "notes": ["The hull is built from a list of measured and predicted phases of these elements, in the same method. Most of those were relaxed by a learned potential and then loosely by DFT, which in a few left the potential's cell as it was.", "The energies of the metals with a U, and of O₂, F₂ and Cl₂, each have a shift that is fitted to measured formation enthalpies.", "A label such as O1 counts that element's sites, in the structure's order.", "The crystal's structure is within 0.1 Å of space group C2/m.", "The formation energy is relative to bcc Ba, hcp Y (ferromagnetic in r²SCAN, unlike the real metal; the moments lower that metal by about 40 meV per Y atom), Mo's fitted energy and O₂'s fitted energy.", "The gap in r²SCAN+U may be too narrow, but a U on Mo or W can also open a gap in a crystal that is really a metal.", "r²SCAN+U can choose the wrong magnetic order, or give one to a crystal that really has none.", "A U can give moments to a compound with one d electron that really has none, as it does the metal SrVO₃, and VO₂, whose ions really pair.", "With a U, an order of the d orbitals can distort a crystal far more than it really does."], "caution": "Some of these results are doubtful; see the notes after them.", "structure": {"cell": {"a": 5.938, "b": 5.929, "c": 10.334, "beta": 125.05}, "sites": [["Ba", "4e", 0.2504, 0.0001, 0.7501], ["Y", "2a", 0, 0, 0], ["Mo", "2d", 0.5, 0, 0.5], ["O", "4e", 0.2522, 0.7384, 0.9903], ["O", "4e", 0.2624, 0.229, 0.4913], ["O", "4e", 0.2811, 0.0006, 0.2626]], "relaxed_in": "r²SCAN+U (U = 2.7 eV on Mo)", "before_relaxation": {"source": "a calculated one from the Alexandria database", "space_group": "C2/m", "cell": {"a": 8.406, "b": 8.6, "c": 5.983, "beta": 134.39}, "sites": [["Ba", "4g", 0, 0.2509, 0], ["Y", "2c", 0, 0, 0.5], ["Mo", "2d", 0, 0.5, 0.5], ["O", "4h", 0, 0.2617, 0.5], ["O", "4i", 0.2434, 0, 0.4488], ["O", "4i", 0.2867, 0, 0.0244]]}}, "values": {"formation_energy_eV_per_atom": -3.092, "energy_above_hull_meV_per_atom": 0, "band_gap_eV": 0.74, "density_g_per_cm3": 6.19, "volume_Å3_per_atom": 14.89, "magnetic_order": "ferromagnetic", "kind_of_order_is_decided_in_this_method": false, "net_moment_μB_per_formula_unit": 1.0, "dimensions_of_bonding": 3, "is_polar": false, "nearest_neighbours_Å": {"Mo–O": 1.92, "Y–O": 2.2, "Ba–O": 2.86}, "neighbours": {"Ba": "12 O at 2.86 to 3.08 Å [BaO₁₂ cuboctahedron]", "Y": "6 O (2 at 2.20, 2 at 2.22 and 2 at 2.28 Å) [YO₆ octahedron]", "Mo": "6 O (2 at 1.92, 2 at 2.00 and 2 at 2.01 Å) [MoO₆ octahedron]", "O1": "1 Mo at 2.00 Å, 1 Y at 2.20 Å and 4 Ba (1 at 2.92, 1 at 2.93 and 2 at 3.04 Å)", "O2": "1 Mo at 1.92 Å, 1 Y at 2.28 Å and 4 Ba (1 at 2.93, 1 at 2.94 and 2 at 3.04 Å)", "O3": "1 Mo at 2.01 Å, 1 Y at 2.22 Å and 4 Ba at 2.86 to 3.08 Å"}, "shortest_distances_of_other_pairs_Å": {"Ba–Mo": 3.64, "Ba–Y": 3.64}, "lowest_mixture_of_other_formulas": [{"formula": "Ba3Y2MoO9", "space_group": "C2/c", "share_of_atoms": 0.75, "formation_energy_eV_per_atom": -3.204, "structure_is_by_analogy": true}, {"formula": "BaMoO3", "space_group": "P4/mmm", "share_of_atoms": 0.25, "formation_energy_eV_per_atom": -2.641, "structure_is_by_analogy": true}], "energy_above_that_mixture_meV_per_atom": -28}, "notes_on_the_results": {"notes": ["A learned potential took the first steps in at least one of the crystal's relaxations, and DFT finished the one that gave this structure. The crystal may be unstable against a distortion of lower symmetry.", "The starting structure has space group C2/m with 10 atoms in the primitive cell.", "Through its 12 O, Ba shares faces with 6 Ba, 4 Y and 4 Mo, and corners with 12 Ba. Through its 6 O, Y shares faces with 8 Ba, and corners with 6 Mo. Through its 6 O, Mo shares faces with 8 Ba, and corners with 6 Y.", "Another structure of this formula, one built by analogy with a form of Ba₂SmMoO₆, in space group Fm-3m, lies 4 meV per atom above the crystal, which counts as a tie, and has nearly the same volume.", "The magnetic order is undecided, since an order that lay near or below parallel spins in rougher runs has no final run on this structure.", "Occupations of the d shells' natural orbitals, out of 1 for each spin, with U = 2.7 eV on Mo: Mo, majority 0.96, 0.41, 0.38, 0.35, 0.33 and minority 0.38 × 2, 0.29 × 2, 0.23.", "The electrons with a U may settle in several states, and this is the lowest that a search found in this cell. The orbitals with a U have less symmetry than the starting structure, and the atoms were free to follow.", "Whether the band gap is direct is left open, since the calculated cell is nearly 2 copies of a smaller one, whose bands it folds together.", "The search for the ground state also went on from the structure and moments of another calculation of this crystal, which had ended lower than its usual starts, and whose times aren't counted here. That calculation began from its own structure, in space group P2_1/c, which may have been a measured one."]}, "run_times": {"relaxation_and_ground_state": ["The learned potential PET-MAD, first guess at the structure, which DFT may not use (10 atoms): 19 s on 4 vCPUs (AMD EPYC).", "r²SCAN+U single point, 10 runs: from 10 s (10 atoms, 5×5×5 k-mesh, light settings) to 52 s (10 atoms, 4×4×4 k-mesh, spin-polarised) on 4 vCPUs, summing to 3.5 min.", "r²SCAN+U single point, 16 runs (spin-polarised): from 7 s (20 atoms, 24 k-points, light settings) to 58 s (20 atoms, 140 k-points) on 16 vCPUs, summing to 6.2 min.", "r²SCAN+U search for the lowest filling of the orbitals, 4 runs (spin-polarised, light settings): from 14 s (20 atoms, 8 k-points) to 2.0 min (10 atoms, 16 k-points) on 4 vCPUs, summing to 5.1 min.", "r²SCAN+U search for the lowest filling of the orbitals (20 atoms, 8 k-points, spin-polarised, light settings): 6 s on 16 vCPUs (Intel Xeon).", "r²SCAN+U relaxation, 12 runs (spin-polarised): from 13 s (10 atoms, 5×5×5 k-mesh, 7 steps) to 95 s (20 atoms, 75 k-points, 8 steps) on 16 vCPUs, summing to 6.9 min.", "r²SCAN+U single point with band energies, 3 runs (20 atoms, 140 k-points, spin-polarised): from 26 s (bands at 20 k-points) to 2.5 min (bands at 149 k-points) on 16 vCPUs (Intel Xeon), summing to 3.6 min.", "Together these used 5.1 vCPU-hours."]}}